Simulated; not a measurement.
{"formula": "CsPBr3", "space_group": "P-1", "property": "band gap", "method": {"name": "HSE06, without phonons or spin–orbit coupling, but for the values that name the coupling", "program": "dft", "known_error": "In our tests on 150 semiconductors to which it gave 1 to 4 eV, HSE06 missed the measured gap by 0.3 eV on average, and was up to about 1 eV too narrow in ionic ones."}, "notes": ["Coordinates of k are in the reciprocal axes of the conventional cell."], "caution": "The crystal's structure or ground state is in some doubt; see the notes after the results.", "structure": {"cell": {"a": 6.193, "b": 6.975, "c": 8.699, "alpha": 68.42, "beta": 91.19, "gamma": 89.93}, "sites": [["Cs", "2i", 0.256, 0.1723, 0.1494], ["P", "2i", 0.1821, 0.5106, 0.4909], ["Br", "2i", 0.2283, 0.1635, 0.6096], ["Br", "2i", 0.2293, 0.6056, 0.7117], ["Br", "2i", 0.2519, 0.7235, 1.0515]], "relaxed_in": "r²SCAN+rVV10", "starting_structure": "a calculated one from the Alexandria database"}, "values": {"band_gap_eV": 2.61, "gap_type": "direct", "valence_top_at": "zone-boundary point k = (0.5, 0, −0.5)", "conduction_bottom_at": "zone-boundary point k = (0.5, 0, −0.5)", "least_direct_gap_eV": 2.61, "band_gap_with_spin_orbit_eV": 2.58}, "ground_state": {"method": "r²SCAN+rVV10", "program": "dft", "energy_above_hull_meV_per_atom": 78, "band_gap_eV": 1.91, "magnetic_order": "none"}, "notes_on_the_results": {"notes": ["The gap with spin–orbit coupling is HSE06's, less the 0.03 eV that the coupling takes from the gap in r²SCAN on this structure.", "The remaining notes are on the crystal's structure and ground state.", "The crystal's relaxation moved far from the starting structure."]}, "run_times": {"this_property": ["HSE06 single point with band energies (10 atoms, 36 k-points, bands at 7 k-points): 25 s on 16 vCPUs (Intel Xeon).", "r²SCAN single point (10 atoms, 36 k-points): 11 s on 4 vCPUs (Intel Xeon).", "r²SCAN single point (10 atoms, 120 k-points): 13 s on 16 vCPUs (Intel Xeon).", "r²SCAN single point with band energies, 2 runs (10 atoms, 36 k-points): 10 s (bands at 48 k-points) and 15 s (bands at 114 k-points) on 16 vCPUs (Intel Xeon).", "r²SCAN single point with band energies (10 atoms, 36 k-points, bands at 15 k-points): 16 s on 4 vCPUs (Intel Xeon).", "r²SCAN+SOC single point with band energies (10 atoms, 36 k-points, with a search for the band edges over many further k-points): 17 s on 16 vCPUs (Intel Xeon).", "Together these used 23 vCPU-minutes.", "Of these, the runs added for a study of the band edges with spin–orbit coupling (methods run: r²SCAN, r²SCAN+SOC) used 16 vCPU-minutes.", "A calculation may also rest on runs that weren't added for it."]}}